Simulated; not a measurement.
{"formula": "Fe4Ni15Si", "space_group": "P4/mmm", "property": "electric field gradients and quadrupole couplings", "method": {"name": "r²SCAN", "program": "our DFT code", "known_error": "In our tests on 74 crystals, none a known magnet or with a U, 83 quadrupole couplings lay typically 10% from the measured ones, but small ones can be far off, and in four salts with nearly degenerate d orbitals Fe's Mössbauer splittings were mostly 1.6 to 3 times too large."}, "notes": ["The gradients are for atoms at rest. Vzz is the tensor's principal value of largest size. A coupling is the size of eQVzz/h, for the isotope's tabulated quadrupole moment Q (Stone, IAEA, INDC(NDS)-0833, 2021). A site's number counts its element's sites in the structure's order.", "The gradients are those of the magnetic state, whose order, uneven filling of the orbitals or slight distortion can give a site a gradient or an asymmetry that the structure's symmetry forbids. Where it makes a site's atoms differ, the largest is given. An NQR line leaves out the hyperfine field of that order, which would split it.", "The remaining notes are on the crystal's structure and ground state.", "r²SCAN puts the magnetic metals Cr, Fe and Co too low in energy beside many of their compounds, so one that has been made can seem unstable, most of all where that element is among its competing phases.", "r²SCAN can give a metal moments that are too large, or that the real one lacks, and can choose the wrong order."], "caution": "Some of these results are doubtful; see the notes after them.", "structure": {"cell": {"a": 3.509, "c": 17.495}, "sites": [["Fe", "2g", 0, 0, 0.1986], ["Fe", "2g", 0, 0, 0.3993], ["Ni", "1c", 0.5, 0.5, 0], ["Ni", "2e", 0, 0.5, 0.5], ["Ni", "2h", 0.5, 0.5, 0.1981], ["Ni", "2h", 0.5, 0.5, 0.3994], ["Ni", "4i", 0, 0.5, 0.0978], ["Ni", "4i", 0, 0.5, 0.2988], ["Si", "1a", 0, 0, 0]], "relaxed_in": "r²SCAN", "starting_structure": "a calculated one from the Alexandria database"}, "values": {"sites": {"Fe1": {"Vzz_1e21_V_per_m2": 0.74, "asymmetry": 0.0}, "Fe2": {"Vzz_1e21_V_per_m2": 0.03}, "Ni1": {"Vzz_1e21_V_per_m2": -3.3, "asymmetry": 0.0, "Vzz_axis": "along c", "isotope": "61Ni", "quadrupole_coupling_size_MHz": 12.9, "highest_NQR_line_MHz": 6.46}, "Ni2": {"Vzz_1e21_V_per_m2": 0.84, "asymmetry": 0.2, "Vzz_axis": "at right angles to c", "isotope": "61Ni", "quadrupole_coupling_size_MHz": 3.3, "highest_NQR_line_MHz": 1.66}, "Ni3": {"Vzz_1e21_V_per_m2": 0.45, "asymmetry": 0.0, "Vzz_axis": "along c", "isotope": "61Ni", "quadrupole_coupling_size_MHz": 1.78, "highest_NQR_line_MHz": 0.888}, "Ni4": {"Vzz_1e21_V_per_m2": 0.89, "asymmetry": 0.0, "Vzz_axis": "along c", "isotope": "61Ni", "quadrupole_coupling_size_MHz": 3.48, "highest_NQR_line_MHz": 1.74}, "Ni5": {"Vzz_1e21_V_per_m2": -1.69, "asymmetry": 0.44, "Vzz_axis": "at right angles to c", "isotope": "61Ni", "quadrupole_coupling_size_MHz": 6.62, "highest_NQR_line_MHz": 3.41}, "Ni6": {"Vzz_1e21_V_per_m2": 0.78, "asymmetry": 0.25, "Vzz_axis": "at right angles to c", "isotope": "61Ni", "quadrupole_coupling_size_MHz": 3.07, "highest_NQR_line_MHz": 1.55}, "Si": {"Vzz_1e21_V_per_m2": -0.15, "asymmetry": 0.0}}}, "ground_state": {"method": "r²SCAN", "program": "our DFT code", "energy_above_hull_meV_per_atom": 9, "magnetic_order": "ferromagnetic", "kind_of_order_is_decided_in_this_method": false}, "notes_on_the_results": {"notes": ["At Ni2, a coarser mesh of k-points changes the gradient by 8%.", "At Ni6, a coarser mesh of k-points changes the gradient by 5%.", "By Löwdin's projections, Ni1's d orbitals hold 8.86 electrons, and dxy + dx²−y² − (dxz + dyz)/2 − dz² is −0.02, with z along the axis of Vzz; Ni4's d orbitals hold 8.81 electrons, and dxy + dx²−y² − (dxz + dyz)/2 − dz² is +0.04, with z along the axis of Vzz; Ni5's d orbitals hold 8.84 electrons, and dxy + dx²−y² − (dxz + dyz)/2 − dz² is +0.01, with z along the axis of Vzz. These counts move charge from anions to cations, so they compare only between sites with like neighbours, and to about 0.03 electron. A positive imbalance makes Vzz more positive, but uneven p orbitals, which aren't counted, often outweigh it.", "The gradient at Ni1, Ni2, Ni3, Ni4, Ni5 and Ni6 is less sure than the known error says. In our repeats of gradients over 0.3 × 10²¹ V/m² that passed our other checks, our DFT code's and VASP's sizes differed by over a quarter at 17 of 48 sites of Ni and 12 of 44 of Ir, against 4% of all others.", "At Fe1, Fe2 and Si, a coarser mesh of k-points may change the gradient by up to a quarter, or by 0.04 × 10²¹ V/m² where it is small.", "At Fe2 the asymmetry comes out as 0.00. Only Vzz is given as a value, and it shows only that the gradient is near zero, since in a metal so small a one may be mostly the k-mesh's noise.", "The remaining notes are on the crystal's structure and ground state.", "The magnetic order is undecided, since the lowest states are too close to rank with confidence."]}, "run_times": {"this_property": ["Our DFT code, r²SCAN single point with electric field gradients, 2 runs (20 atoms, spin-polarised): 73 s (900 k-points) and 2.0 min (392 k-points) on 16 vCPUs.", "Our DFT code, r²SCAN single point (20 atoms, 968 k-points, spin-polarised): 3.4 min on 16 vCPUs (Intel Xeon).", "Together these used 1.8 vCPU-hours."]}}